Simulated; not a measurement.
{"step": "H2* + O* → OH* + H*", "face": "Mo(321)", "about": "Part of a network of reactions for the thermal atomic layer deposition of Mo on itself. The slab was cut from the crystal at rev-vdW-DF2's lattice (a = 3.149 Å), and is 8.2 Å thick, with its lowest 45% of atoms held. It has narrow (110) terraces, between close-packed steps. In rev-vdW-DF2's tests of this slab with Cl, CO and an adatom, a finer k-mesh than the energies' moved an energy of adsorption by up to 0.02 eV (0.9%), a wider cell (where the site was the same) by 0.010 eV (0.5%), and more held layers by 0.007 eV (0.4%), where the percentages are of those energies' mean size.", "method": "Plane-wave PAW DFT in our DFT code. rev-vdW-DF2 made the structures and vibrations, from starts that learned potentials proposed, and r²SCAN+rVV10, optB88-vdW and RPBE are single points on those structures. optB88-vdW is close kin to rev-vdW-DF2, so their agreement shows little, and RPBE has no dispersion, so it binds large fragments too weakly. A star marks what is adsorbed. Each fragment is alone in its cell on a clean face, where a film that grows is crowded and rough. Energies are electronic, with no zero-point energy unless they say so. The slab is Mo66, with its lowest 30 atoms held, in a cell of 1.11 nm² by 22.5 Å, with a dipole correction. Its k-mesh is 2×2 shifted for structures and 3×3 for energies, which are extrapolated from a Gaussian smearing of 0.2 eV. Each energy had a search for lower electronic states. rev-vdW-DF2's also tested for a magnet, and the other methods have spin only where it found one. Wavenumbers are with the slab held still, so by the reduced mass the stretch of a bond to one of its atoms is too low, by up to about half where that atom is much the lighter. Reactants and products are each at their lowest found, and apart, from runs that aren't among those timed here. For a metal complex that any cycle doses, a whole silane, H2, O2, O3 and N2O, that is only among the forms in which it lands from the gas. Atoms count as bonded within 1.22 times the sum of their covalent radii plus 0.1 Å, and hollows of different stacking aren't told apart.", "search": "The learned potential PET-MAD began 18 scans and 40 guesses with the bonds half made, and refined the lowest, which it also tried at 24 other places. Another learned potential climbed from 32 copies of the lowest tops. DFT tried 4 of the lowest paths, and a lower one may exist. Moves between sites and conformers are taken to be faster than the step. One calculator jumped between all these structures, which is the likely cause of any warning on its trajectory's energy.", "known_errors": ["Against 15 barriers of small molecules on Ru, Rh, Ir and NiAl, derived from measurements (three are those of functionals that match molecular beams, one of them RPBE), the mean absolute error was 0.41 eV (46% of the mean size) in rev-vdW-DF2, 0.50 (55%) in r²SCAN+rVV10, 0.35 (39%) in optB88-vdW and 0.16 (18%) in RPBE. On average rev-vdW-DF2 put the 7 from the gas 0.56 eV (77%) too low, the 5 splittings on the surface 0.29 eV (31%) too low and the 3 recombinations 0.28 eV (22%) too high. In rev-vdW-DF2, 29 differences between them of over 0.2 eV (0.87 on average) were 58% off, and 86% had the right sign. So rev-vdW-DF2 missed our pass mark (0.2 eV and 25%, with differences under 50% off and 85% right in sign). RPBE met it. Trends between faces are barely tested. No measured case had a halogen, a precursor or a large ligand, or was on Mo or a silicide.", "A random 162 steps were searched again on PET-MAD alone, about three times as hard and from another seed. In rev-vdW-DF2 its top was over 0.1 eV lower (about 14% of a typical barrier) in 24, and that much higher in 11. Only 10 of the lower ones were converged saddles that lead to the products, and those were at most 0.5 eV lower.", "As a test of the program alone, VASP made r²SCAN+rVV10 single points on the same structures for 1099 steps of smaller fragments without spin. Its barriers differed from our DFT code's by a mean 0.004 eV (0.6% of their mean size), and by at most 0.03."], "outcome": "The top is a saddle that was converged on DFT's forces, with a negative curvature along its mode. DFT relaxations from its two sides gave the structures before and after it. Those could stop at 0.05 eV/Å, so either may be a shelf and no true minimum.", "top_above_the_reactants_eV": {"rev-vdW-DF2": 0.92, "r²SCAN+rVV10": 0.96, "optB88-vdW": 0.94, "RPBE": 0.8, "range": "0.16 eV, 18% of their mean size (0.04 eV without RPBE)"}, "reaction_energy_eV": {"rev-vdW-DF2": -0.31, "r²SCAN+rVV10": -0.37, "optB88-vdW": -0.32, "RPBE": -0.44, "range": "0.13 eV, 36% of their mean size (0.06 eV without RPBE)", "signs": "agree"}, "rates": {"about": "By transition-state theory, at kT/h over the highest in free energy of the top and the two sides, with no tunnelling, diffusion or count of equivalent paths. Where two fragments meet, a constant is per site, and is to be multiplied by both coverages. The adsorbate's atoms vibrate harmonically on a rigid slab, with imaginary modes and those under 50 cm⁻¹ raised to that, which understates the entropy of what is loosely bound.", "°C": [200, 300, 400], "forward": {"rev-vdW-DF2_zero_point_change_to_the_top_eV": -0.03, "rev-vdW-DF2_prefactor_over_the_top_at_300_°C_per_s": "6.3e+12", "log10_rate_constant_per_s": {"rev-vdW-DF2": [3.4, 5.0, 6.2], "r²SCAN+rVV10": [3.0, 4.7, 5.9], "optB88-vdW": [3.2, 4.9, 6.1], "RPBE": [4.7, 6.1, 7.1], "range": [1.7, 1.4, 1.2], "range_without_RPBE": [0.4, 0.3, 0.3]}}, "backward": {"rev-vdW-DF2_zero_point_change_to_the_top_eV": -0.13, "rev-vdW-DF2_prefactor_over_the_top_at_300_°C_per_s": "6.4e+12", "log10_rate_constant_per_s": {"rev-vdW-DF2": [1.1, 3.2, 4.6], "r²SCAN+rVV10": [0.0, 2.3, 3.9], "optB88-vdW": [0.7, 2.9, 4.4], "RPBE": [1.0, 3.1, 4.6], "range": [1.1, 0.9, 0.7], "range_without_RPBE": [1.1, 0.9, 0.7]}}}, "in_rev-vdW-DF2": {"apart": {"H2*": "H to 1 Mo (×2)", "O*": "O to 3 Mo", "H*": "H to 2 Mo", "OH*": "O to 2 Mo"}, "along_the_path": {"before": {"eV_against_the_top_on_the_structures_mesh": -0.51, "parting_H1–H2_Å": 0.82, "forming_H1–O3_Å": 2.16, "bonded": "H to 1 Mo (×2); O to 2 Mo"}, "top": {"eV_against_the_top_on_the_structures_mesh": 0.0, "parting_H1–H2_Å": 1.08, "forming_H1–O3_Å": 1.27, "bonded": "H to 1 Mo (×2); O to 2 Mo"}, "after": {"eV_against_the_top_on_the_structures_mesh": -1.19, "parting_H1–H2_Å": 3.04, "forming_H1–O3_Å": 0.97, "bonded": "H to 2 Mo; O to 2 Mo"}}, "at_the_top": {"bonds_to_the_slab_Å": {"H1–Mo(s)": [1.91], "H2–Mo(s)": [1.87], "O3–Mo(s)": [1.96, 2.1]}, "bader_charge_e": -1.02, "bader_charges_e": {"H1": 0.36, "H2": -0.34, "O3": -1.04}, "work_function_eV": {"clean": 4.45, "with_it": 4.6}, "d_band_centre_of_the_bonded_atoms_when_clean_eV": -0.15, "largest_move_of_a_slab_atom_Å": 0.13, "wavenumbers_cm-1": "1388i 143 291 311 543 867 968 1504 1727", "structure_Å": "H1 0.00 0.00 2.00; H2 -0.80 0.71 1.81; O3 0.85 -0.86 1.61; Mo(s) -0.37 0.01 0.12; Mo(s) 1.62 -1.88 0.12"}}, "run_times": ["a search for a fragment's poses with the learned potential PET-MAD (68 atoms): 191 s on 16 vCPUs (AMD EPYC).", "a search for a step's saddles with the learned potential PET-MAD (69 atoms): 2,119 s on 16 vCPUs (AMD EPYC).", "rev-vdW-DF2 search for a saddle and its ends in our DFT code, with the learned potential PET-MAD choosing the steps, 2 runs (69 atoms): 679 to 903 s each on 16 vCPUs (AMD EPYC).", "rev-vdW-DF2 relaxation of a slab in our DFT code (66 atoms): 29 s on 16 vCPUs (AMD EPYC).", "rev-vdW-DF2 single point on a slab in our DFT code, with a search for lower electronic states, 3 runs (66 to 69 atoms): 15 to 404 s each on 16 vCPUs (AMD EPYC).", "r²SCAN+rVV10 single point on a slab in our DFT code, with a search for lower electronic states, 2 runs (66 to 69 atoms): 109 to 211 s each on 16 vCPUs (AMD EPYC).", "optB88-vdW single point on a slab in our DFT code, with a search for lower electronic states, 2 runs (66 to 69 atoms): 31 to 87 s each on 16 vCPUs (AMD EPYC).", "RPBE single point on a slab in our DFT code, with a search for lower electronic states, 2 runs (66 to 69 atoms): 29 to 52 s each on 16 vCPUs (AMD EPYC).", "searches for saddles and their ends with a learned potential, and not DFT (69 atoms): 13 s on one shared H100.", "rev-vdW-DF2 force constants of an adsorbate by finite differences in our DFT code (69 atoms): 298 s on 16 vCPUs (AMD EPYC)."]}